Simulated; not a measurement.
{"formula": "Mg2SiO4", "space_group": "Cmc2_1", "property": "point defect", "of": {"defect": "Mg vacancy", "site": ["Mg", "4a", 0, 0.3613, 0.169]}, "method": {"name": "HSE06 supercell at one k-point, with the atoms held where r²SCAN left them after a search in PBEsol, and corrected for its size", "program": "VASP 6.6.1, with our DFT code for the band gap and the permittivities, and pydefect 0.10.1 for the correction", "known_error": "This sort of defect wasn't checked systematically, but donors' levels deeper than 0.1 eV were 0.3 eV from measured ones on average, and anion vacancies' 0.5 eV; it binds localised holes less deeply than our study in r²SCAN, by up to 2 eV in the widest gaps."}, "notes": ["At a charge of 0 or above, the vacancy's holes can bond the anions around it in many ways. So further starting structures brought those anions together, or moved one towards the empty site. The most promising new structures, if any, were also relaxed in r²SCAN, and count where it finds them clearly lower. A still lower one isn't ruled out.", "Only the nearest neighbours are listed, so longer bonds may be left out.", "The remaining notes are on the crystal's structure and ground state.", "The gap in r²SCAN is typically 20 to 30% too narrow, by our tests."], "caution": "Some of these results are doubtful; see the notes after them.", "structure": {"cell": {"a": 2.765, "b": 9.376, "c": 9.366}, "sites": [["Mg", "4a", 0, 0.1091, 0], ["Mg", "4a", 0, 0.3613, 0.169], ["Si", "4a", 0, 0.373, 0.8143], ["O", "4a", 0, 0.0061, 0.253], ["O", "4a", 0, 0.2477, 0.361], ["O", "4a", 0, 0.2946, 0.642], ["O", "4a", 0, 0.4548, 0.9776]], "relaxed_in": "r²SCAN", "starting_structure": "a calculated one from the Materials Project"}, "values": {"host_band_gap_eV": 6.74, "stable_charges": [2, -1, -2], "further_charges_may_be_stable": true, "transition_levels": [{"charges": "+2/-1", "above_valence_band_eV": 0.98, "below_conduction_band_eV": 5.76}, {"charges": "-1/-2", "above_valence_band_eV": 1.13, "below_conduction_band_eV": 5.62}]}, "ground_state": {"method": "r²SCAN", "program": "our DFT code", "energy_above_hull_meV_per_atom": 208, "magnetic_order": "none"}, "notes_on_the_results": {"notes": ["Charges from +2 to −2 were calculated, in a supercell of 112 atoms whose images lie 10.9 Å apart. There, at one mean-value k-point, away from Γ, VASP relaxed 45 defect structures with PBEsol, and then, with r²SCAN, the best at each charge that the defect held. A relaxation stops, often at its first step in the second functional, once it is predicted to gain under 4 meV more in the first or 8 meV in the second, and that gain is counted. One that runs out of steps may have up to 50 meV left. The size correction (after Kumagai and Oba) uses a static permittivity of 10.6 to 18.4 by axis. Of two sites it is on the one that is lowest at a charge of −2, by 0.43 eV in PBEsol. Its other charges were started only there, and on another site its levels may differ.", "VASP then ran HSE06 on five of the defect's structures and on the perfect cell, with the atoms held. Those are the states that were stable in r²SCAN or might become so, and the hybrid hasn't tested any other charge. The valence-band top is the perfect cell's highest level, moved by r²SCAN's step from its k-point to the true top, and the gap of 6.7 eV is HSE06's by our DFT code.", "As the Fermi level rises through the gap, the defect's charge goes from +2 to −1, then −2. (+2/−1) lies 0.98 eV above the valence-band top and 5.76 eV below the conduction-band bottom. It takes more than one electron at once (negative U), and there the charge +1 lies 0.06 eV higher and 0 lies 0.18 eV higher. (−1/−2) lies 1.13 eV above the valence-band top and 5.62 eV below the conduction-band bottom.", "Counting from the valence-band top, the study from r²SCAN's energies, in the same gap, has (+2/−1) unsettled at 0.72 eV; (−1/−2) at 2.02 eV. That study's energy at a charge of −1 isn't plain r²SCAN's, whose self-interaction tends to spread a carrier. The trapped hole's energy is taken from its orbital, as calculated in the same structure without that carrier. Not all of that study's levels are settled.", "At a charge of −2, its 6 nearest O (at first 2.00 to 2.09 Å away) move about 0.1 Å outwards. At a charge of −1, with one unpaired electron and 70% of the atoms' spin on one O, its 6 nearest O (at first 2.00 to 2.09 Å away) move about 0.1 Å outwards. At a charge of +2, one O atom nearby moves 2.0 Å, into the empty site, and then has 2 O at 1.48 Å.", "At a charge of +1, HSE06 leaves a force of 1.7 eV/Å, net of any in the perfect cell, on an atom of a localised state that misses being stable by 0.06 eV, so that state might gain up to some tenths of an eV by relaxing. With self-interaction taken out, the study in r²SCAN traps a hole 2.02 eV from the valence-band top, at a charge of −1. Methods can differ by half an eV or more on such a carrier, even on one structure.", "HSE06 often makes so wide a gap too narrow, by a few tenths of an eV or, in the widest, by over 2 eV, so levels may lie further from one edge or both than is given, and one just inside the true gap may be missed.", "The remaining notes are on the crystal's structure and ground state.", "The crystal lies 208 meV per atom above another structure of this formula, a measured one (COD 9014297) in space group Pnma."]}, "run_times": {"this_property": ["Our DFT code, r²SCAN single point (14 atoms, 80 k-points): 11 s on 4 vCPUs (AMD EPYC).", "Our DFT code, HSE06 single point with band energies (14 atoms, 40 k-points, bands at 1 k-point): 22 s on 16 vCPUs (AMD EPYC).", "Our DFT code, r²SCAN single point with band energies (14 atoms, 225 k-points, bands at 4 k-points): 17 s on 4 vCPUs (AMD EPYC).", "Our DFT code, r²SCAN DFPT Γ-point phonons, permittivity and Born charges with their ground state (14 atoms, 80 k-points, further k-points of its own for the field's response): 29 s on 16 vCPUs (AMD EPYC).", "pydefect, finite-size charge corrections, 48 runs: 1 to 5 s each on 4 vCPUs (AMD EPYC), summing to 2.0 min.", "Its runs, timed or not, include those on the perfect crystal, and the semilocal search for the defect's structures."]}}